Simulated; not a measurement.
{"formula": "KLiMnBr6", "space_group": "P312", "property": "electric field gradients and quadrupole couplings", "method": {"name": "r²SCAN+U+rVV10 (U = 1.7 eV on Mn)", "program": "dft", "known_error": "In our tests on 74 crystals, none a known magnet or with a U, 83 quadrupole couplings lay typically 10% from the measured ones, but small ones can be far off, and in four salts with nearly degenerate d orbitals Fe's Mössbauer splittings were mostly 1.6 to 3 times too large."}, "notes": ["The gradients are for atoms at rest. Vzz is the tensor's principal value of largest size. A coupling is the size of eQVzz/h, for the isotope's tabulated quadrupole moment Q (Stone, IAEA, INDC(NDS)-0833, 2021).", "The gradients are those of the magnetic state, whose order, uneven filling of the orbitals or slight distortion can give a site a gradient or an asymmetry that the structure's symmetry forbids. Where it makes a site's atoms differ, the largest is given. An NQR line leaves out the hyperfine field of that order, which would split it.", "The remaining notes are on the crystal's structure and ground state.", "In our tests on five chlorides and bromides, the gap in r²SCAN with a U was up to 1.5 eV too narrow.", "r²SCAN+U+rVV10 can choose the wrong magnetic order, or give one to a crystal that really has none."], "caution": "The crystal's structure or ground state is in some doubt; see the notes after the results.", "structure": {"cell": {"a": 6.671, "c": 7.034}, "sites": [["K", "1a", 0, 0, 0], ["Li", "1d", "1/3", "2/3", 0.5], ["Mn", "1f", "2/3", "1/3", 0.5], ["Br", "6l", 0.3785, 0.0194, 0.7063]], "relaxed_in": "r²SCAN+U+rVV10 (U = 1.7 eV on Mn)", "starting_structure": "a calculated one from the Alexandria database"}, "values": {"sites": {"K": {"Vzz_1e21_V_per_m2": -1.02, "asymmetry": 0.0, "isotope": "39K", "quadrupole_coupling_size_MHz": 1.49, "highest_NQR_line_MHz": 0.746}, "Li": {"Vzz_1e21_V_per_m2": 0.014, "asymmetry": 0.0, "isotope": "7Li", "quadrupole_coupling_size_MHz": 0.014, "highest_NQR_line_MHz": 0.007}, "Mn": {"Vzz_1e21_V_per_m2": 0.017, "asymmetry": 0.0, "isotope": "55Mn", "quadrupole_coupling_size_MHz": 0.138, "highest_NQR_line_MHz": 0.041}, "Br": {"Vzz_1e21_V_per_m2": 42.7, "asymmetry": 0.16, "Vzz_axis": "towards a neighbouring Mn", "isotope": "79Br", "quadrupole_coupling_size_MHz": 318, "highest_NQR_line_MHz": 160}}}, "ground_state": {"method": "r²SCAN+U+rVV10", "program": "dft", "energy_above_hull_meV_per_atom": 121, "magnetic_order": "ferromagnetic", "kind_of_order_is_decided_in_this_method": false}, "notes_on_the_results": {"notes": ["By Löwdin's projections, Br's p orbital along the axis of Vzz holds 1.59 electrons, and the two across it 1.94 each on average. These counts move charge from anions to cations, so they compare only between sites with like neighbours, and to about 0.03 electron. In our tests such counts followed large changes of a gradient, but not always those of about 10%.", "The remaining notes are on the crystal's structure and ground state.", "The magnetic order is undecided, since the lowest states are too close to rank with confidence.", "The gap depends on the order: in r²SCAN+U+rVV10 and on the same k-points, another state, with opposed spins and no net moment, has a gap that is 0.07 eV wider."]}, "run_times": {"this_property": ["r²SCAN+U+rVV10 single point with electric field gradients (9 atoms, 150 k-points, spin-polarised): 62 s on 4 vCPUs (Intel Xeon).", "r²SCAN+U+rVV10 single point (9 atoms, 150 k-points, spin-polarised): 69 s on 4 vCPUs (Intel Xeon).", "Together these used 8.7 vCPU-minutes."]}}